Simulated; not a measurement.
{"formula": "BaBe(AsO4)F", "space_group": "Cc", "property": "effective masses", "method": {"name": "r²SCAN without spin–orbit coupling or phonons, as the bare bands' conductivity masses, averaged over each edge's carriers at 300 K", "program": "The DFT code and BoltzTraP2 26.3.1", "known_error": "We have no test on bands as narrow as its holes', whose masses depend strongly on the functional, and whose real carriers often hop as small polarons, while in our tests the electrons' masses of 12 semiconductors were 8% off HSE06's."}, "notes": ["A carrier's mass is the harmonic mean over directions.", "The distance to the next band is the least at one k-point, among the states within 0.1 eV of the edge.", "Coordinates of k are in the reciprocal axes of the conventional cell.", "The remaining notes are on the crystal's structure and ground state.", "The gap in r²SCAN is typically 20 to 30% too narrow, by our tests."], "structure": {"cell": {"a": 7.017, "b": 7.029, "c": 9.272, "beta": 111.22}, "sites": [["Ba", "4a", 0, 0.1254, 0], ["Be", "4a", 0.0918, 0.3751, 0.661], ["As", "4a", 0.4336, 0.134, 0.8329], ["O", "4a", 0.0229, 0.4176, 0.8065], ["O", "4a", 0.1001, 0.1954, 0.336], ["O", "4a", 0.2068, 0.1704, 0.6872], ["O", "4a", 0.3923, 0.1302, 0.002], ["F", "4a", 0.2382, 0.4661, 0.1447]], "relaxed_in": "r²SCAN", "starting_structure": "a calculated one from the Open Quantum Materials Database"}, "values": {"electron_mass_mₑ": 0.55, "electron_masses_by_direction_mₑ": {"at 17° from the normal to the bc plane": 0.54, "along b": 0.55, "at 17° from c": 0.56}, "electron_density_of_states_mass_mₑ": 0.54, "effective_density_of_conduction_states_at_300_K_per_cm3": 1e+19, "conduction_bottom_at": "Γ", "distance_to_the_next_conduction_band_eV": 1.24, "hole_mass_mₑ": 12, "hole_masses_by_direction_mₑ": {"at 2° from the normal to the bc plane": 9.1, "along b": 11, "at 2° from c": 18}, "hole_density_of_states_mass_mₑ": 17, "effective_density_of_valence_states_at_300_K_per_cm3": 1.7e+21, "valence_top_at": "zone-boundary point k = (0, 1, 0)", "distance_to_the_next_valence_band_eV": 0.02}, "ground_state": {"method": "r²SCAN", "program": "dft", "energy_above_hull_meV_per_atom": 0, "magnetic_order": "none"}, "run_times": {"this_property": ["r²SCAN single point with band energies, 5 runs (16 atoms, 48 k-points): from 14 s to 49 s (both of those: bands at 320 k-points) on 16 vCPUs, summing to 2.2 min.", "BoltzTraP2, band interpolation and Boltzmann transport (16 atoms, 6 bands, 513 irreducible k-points): 8 s on 4 vCPUs (AMD EPYC).", "Together these used 37 vCPU-minutes."]}}